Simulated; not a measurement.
{"formula": "Au2SnSb", "space_group": "Pmmm", "property": "plasma frequency and Fermi velocity", "method": {"name": "r²SCAN", "program": "The DFT code and BoltzTraP2 26.3.1", "known_error": "In our tests on 28 metals, its plasma frequencies missed the measured ones by 13% in the median and were mostly too high, most of all in the magnets Fe and FeSn, at 1.7 and 2.6 times the measured."}, "notes": ["BoltzTraP2 interpolated the bands from 1593 irreducible k-points. The sums over the Fermi surface are at 300 K, without spin–orbit coupling. The plasma frequency is Drude's, unscreened. All electrons are taken to have one mean free path λ, which isn't calculated. Correlations that make electrons heavier are left out."], "values": {"plasma_frequency_eV": 9.31, "rms_fermi_velocity_1e5_m_per_s": 13.3, "resistivity_times_mean_free_path_1e-16_ohm_m2": 7.85, "lowest_plasma_frequency_eV": 9.01, "highest_plasma_frequency_eV": 9.53, "resistivity_times_mean_free_path_along_best_axis_1e-16_ohm_m2": 7.48, "resistivity_times_mean_free_path_along_worst_axis_1e-16_ohm_m2": 8.52}, "structure": {"cell": {"a": 3.989, "b": 4.057, "c": 5.712}, "sites": [["Au", "1a", 0, 0, 0], ["Au", "1h", 0.5, 0.5, 0.5], ["Sn", "1c", 0, 0, 0.5], ["Sb", "1f", 0.5, 0.5, 0]], "relaxed_in": "r²SCAN", "starting_structure": "a calculated one from the Alexandria database"}, "ground_state": {"method": "r²SCAN", "program": "dft", "energy_above_hull_meV_per_atom": 30, "magnetic_order": "none"}, "notes_on_the_results": {"notes": ["The plasma frequency is 9.53 eV along a, 9.39 along b and 9.01 along c, with a root mean square of 9.31. On their own k-mesh, these sums have 0.43 states per eV and atom at the Fermi level.", "The resistivity times λ is 7.48 × 10⁻¹⁶ Ω m² along a, 7.63 along b and 8.52 along c, with a harmonic mean of 7.85.", "The remaining notes are on the crystal's structure and ground state.", "The crystal's structure is within 0.1 Å of space group P4/mmm.", "The crystal's relaxation began in space group Pm with 4 atoms in the primitive cell, and ended within 0.03 Å of the higher symmetry of space group Pmmm."]}, "run_times": {"this_property": ["r²SCAN single point with band energies, 3 runs (4 atoms, 490 k-points): from 34 s (bands at 226 k-points) to 46 s (bands at 320 k-points) on 4 vCPUs (Intel Xeon), summing to 2.0 min.", "r²SCAN single point with band energies, 2 runs (4 atoms, 490 k-points): 12 s (bands at 588 k-points) and 22 s (bands at 1,593 k-points) on 16 vCPUs.", "BoltzTraP2, band interpolation and Boltzmann transport, 3 runs (4 atoms): from 14 s (8 bands, 226 irreducible k-points) to 20 s (8 bands, 1,593 irreducible k-points) on 4 vCPUs (AMD EPYC), summing to 48 s.", "Together these used 20 vCPU-minutes."]}}